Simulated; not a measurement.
{"formula": "In6ReO12", "space_group": "R-3", "property": "magnetic ground state among collinear orders", "method": {"name": "r²SCAN", "program": "dft", "known_error": "On insulators without a U in our tests, it told rightly whether a magnet has a net moment or is an antiferromagnet in 124 of 135, missed measured ordered moments by 0.4 μB on average, and gave an order to 9 of 22 that really have none. Its competing phases and elements may have used one too. Put on one zero, their energies agreed within 0.13 meV per atom in nine of ten, but about one magnetic run in fifty ended in another state."}, "notes": ["The moments are spins alone, and a site's is that within a sphere whose radius is about 0.4 of its atom's shortest bond. That holds only a third to three quarters of a 4d or 5d ion's spin.", "The values with spin–orbit coupling rest on a further run, with no atom moved and the spins started along c. All the others leave it out.", "The magnetic orders were compared without spin–orbit coupling, which is strong on Re, and can change which is lowest."], "caution": "Some of these results are doubtful; see the notes after them.", "values": {"magnetic_order": "antiferromagnetic", "kind_of_order_is_decided_in_this_method": true, "net_moment_μB_per_formula_unit": 0.0, "site_moments_μB": {"Re": [0.43, -0.43]}, "with_spin_orbit": {"sizes_of_spin_moments_μB": {"Re": 0.39}}, "without_it_on_the_same_k_points": {"sizes_of_spin_moments_μB": {"Re": 0.43}}, "list_of_orders": [{"order": "the ground state's order (spins opposed in all of the Re–Re pairs at 6.25 Å)", "energy_meV_per_magnetic_atom": -1.1}, {"order": "spins opposed in 2/3 of the Re–Re pairs at 6.25 Å", "energy_meV_per_magnetic_atom": -0.6}, {"order": "spins opposed in 1/3 of the Re–Re pairs at 6.25 Å", "energy_meV_per_magnetic_atom": -0.2}, {"order": "parallel spins", "energy_meV_per_magnetic_atom": 0}]}, "structure": {"cell": {"a": 9.528, "c": 8.928}, "sites": [["In", "18f", 0.0329, 0.2482, 0.645], ["Re", "3a", 0, 0, 0], ["O", "18f", 0.0155, 0.177, 0.8838], ["O", "18f", 0.0198, 0.2185, 0.3943]], "relaxed_in": "r²SCAN", "starting_structure": "a calculated one from the Materials Project"}, "ground_state": {"method": "r²SCAN", "program": "dft", "energy_above_hull_meV_per_atom": 43}, "notes_on_the_results": {"notes": ["By their coarse meshes of k-points, the list's energies can be several meV off.", "Spins are opposed in all of the Re–Re pairs at 6.25 Å and in none at 8.10 Å. The spins form alternating (001) layers, 3.0 Å apart. With its spins parallel, the net moment is 1.00 μB per formula unit, which counts the spin outside the spheres too.", "This is the lowest state found from five collinear starts. The list's distances and energies, per Re, are from rougher runs with fewer k-points, on the structure relaxed from parallel spins. With the full k-points, and relaxed only where that promised a gain, this state lies 1.2 meV per Re below parallel spins. Relaxing this order promised next to no gain, so its structure is the one to which the parallel start relaxed. The list leaves out the state without moments, which lies at +264.", "Without a U, the gap in r²SCAN of a compound with moments on an open d shell can be several times too narrow."]}}